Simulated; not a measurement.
{"formula": "MgGeSb2", "space_group": "I-42d", "property": "phonon spectrum", "method": {"name": "harmonic phonons by finite displacements in r²SCAN+rVV10", "program": "The DFT code for the forces and phonopy 4.13 for the interpolation, with our own scripts for the force constants and sums", "known_error": "In our tests of r²SCAN on insulators without moments, the highest optical frequency at Γ, without any longitudinal shift, was typically 1.3% from the measured one (91 crystals) and the entropy at 298 K 1.2% (62), with nine in ten within about 6 and 4%, but one soft polar mode was 30% too low."}, "notes": ["The force constants are from frozen waves at 4 distinct wavevectors, on a superlattice that is at least 12 Å across.", "The LO–TO splitting is from Born charges and ε∞ found by perturbation theory with r²SCAN.", "The optical frequencies at Γ are without the shift of the longitudinal modes.", "The sums over the modes are given whether or not the crystal survives to each temperature, and leave out anharmonicity and thermal expansion.", "An instability between the calculated wavevectors could be missed, as could a weak one to a uniform strain.", "The Debye temperature is that of a Debye spectrum with the same mean frequency, and can lie far from the usual one, which rests on the sound waves.", "The dispersion's lines are in the reciprocal axes of the conventional cell, and run from Γ up to the wave that doubles the primitive cell. A point with * is interpolated, which is least sure for the lowest branches, and can make a real mode imaginary. At ζ = 0 the longitudinal modes have their shift for that direction.", "Wavevectors q are in the reciprocal axes of the conventional cell.", "The values leave out spin–orbit coupling.", "The remaining notes are on the crystal's structure and ground state.", "Without spin–orbit coupling, a narrow gap in r²SCAN+rVV10 of a compound of Sb, Te, Hg or Tl can be too wide as well as too narrow.", "With spin–orbit coupling a gap in r²SCAN+rVV10 is usually too narrow, so it needn't be nearer the real one than the gap without."], "structure": {"cell": {"a": 6.41, "c": 12.089}, "sites": [["Mg", "4a", 0, 0, 0], ["Ge", "4b", 0, 0, 0.5], ["Sb", "8d", 0.2717, 0.25, 0.125]], "relaxed_in": "r²SCAN+rVV10", "starting_structure": "a calculated one from the Alexandria database"}, "values": {"has_imaginary_modes": false, "highest_frequency_cm-1": 275, "optical_frequencies_at_gamma_cm-1": [46, 46, 74, 74, 77, 83, 125, 135, 144, 208, 208, 211, 215, 221, 221, 251, 254, 254, 254, 263, 263], "highest_longitudinal_frequency_at_gamma_cm-1": 275, "frequencies_at_zone_boundary_cm-1": {"q = (1/2, 0, 1/2)": [37, 49, 53, 59, 62, 70, 77, 86, 91, 104, 119, 136, 203, 208, 213, 218, 222, 225, 243, 243, 259, 260, 260, 266], "q = (1/2, 1/2, 0)": [38, 38, 39, 39, 52, 52, 72, 72, 116, 116, 140, 140, 211, 211, 219, 219, 223, 223, 251, 251, 259, 259, 261, 261], "q = (0, 0, 1)": [44, 44, 48, 48, 48, 48, 58, 58, 93, 93, 148, 148, 214, 214, 218, 218, 223, 223, 255, 255, 256, 256, 267, 267]}, "dispersion_cm-1": {"(ζ, 0, 0)": {"ζ = 0": [0, 0, 0, 46, 46, 74, 74, 77, 83, 125, 135, 144, 208, 208, 211, 215, 221, 222, 251, 254, 255, 255, 263, 275], "ζ = 1/4*": [27, 29, 44, 53, 55, 63, 72, 81, 86, 118, 131, 140, 206, 207, 210, 216, 222, 223, 247, 248, 255, 257, 262, 272], "ζ = 1/2*": [45, 47, 48, 53, 66, 69, 78, 82, 96, 103, 120, 135, 204, 208, 214, 218, 222, 225, 242, 243, 257, 260, 261, 267], "ζ = 3/4*": [48, 49, 50, 53, 55, 56, 65, 68, 95, 98, 136, 141, 210, 212, 218, 219, 221, 225, 249, 249, 256, 257, 264, 266], "ζ = 1": [44, 44, 48, 48, 48, 48, 58, 58, 93, 93, 148, 148, 214, 214, 218, 218, 223, 223, 255, 255, 256, 256, 267, 267]}, "(ζ, ζ, 0)": {"ζ = 0": [0, 0, 0, 46, 46, 74, 74, 77, 83, 125, 135, 144, 208, 208, 211, 215, 221, 222, 251, 254, 255, 255, 263, 275], "ζ = 1/8*": [18, 20, 35, 47, 53, 68, 71, 80, 84, 122, 134, 142, 208, 208, 210, 216, 222, 223, 249, 251, 255, 256, 262, 273], "ζ = 1/4*": [32, 38, 49, 53, 57, 62, 69, 82, 83, 120, 133, 139, 205, 209, 212, 218, 223, 224, 247, 248, 256, 258, 261, 267], "ζ = 3/8*": [38, 43, 47, 48, 52, 54, 63, 79, 99, 123, 138, 139, 206, 212, 216, 221, 223, 223, 249, 250, 258, 259, 261, 262], "ζ = 1/2": [38, 38, 39, 39, 52, 52, 72, 72, 116, 116, 140, 140, 211, 211, 219, 219, 223, 223, 251, 251, 259, 259, 261, 261]}, "(0, 0, ζ)": {"ζ = 0": [0, 0, 0, 46, 46, 74, 74, 77, 83, 125, 135, 144, 208, 208, 211, 215, 221, 221, 254, 254, 255, 258, 263, 263], "ζ = 1/4*": [10, 10, 24, 47, 47, 71, 71, 75, 78, 127, 137, 142, 210, 210, 211, 215, 222, 222, 254, 255, 255, 258, 263, 263], "ζ = 1/2*": [22, 22, 48, 48, 48, 65, 65, 68, 70, 124, 141, 143, 213, 214, 214, 215, 222, 222, 254, 255, 255, 258, 263, 263], "ζ = 3/4*": [35, 35, 47, 47, 57, 57, 60, 63, 71, 111, 145, 147, 214, 215, 217, 217, 223, 223, 255, 255, 255, 257, 265, 265], "ζ = 1": [44, 44, 48, 48, 48, 48, 58, 58, 93, 93, 148, 148, 214, 214, 218, 218, 223, 223, 255, 255, 256, 256, 267, 267]}}, "density_of_states": {"bin_width_cm-1": 20, "percent_of_modes": [0, 5, 15, 11, 4, 5, 9, 1, 0, 0, 16, 9, 17, 8]}, "mean_frequency_cm-1": 156, "mean_frequency_by_element_cm-1": {"Mg": 228, "Ge": 173, "Sb": 112}, "debye_temperature_of_the_mean_frequency_K": 300, "widest_gap_cm-1": 55, "branch_groups": [{"branches": 12, "range_cm-1": [0, 148], "kinetic_energy_percent": {"Sb": 79, "Ge": 14}}, {"branches": 6, "range_cm-1": [203, 226], "kinetic_energy_percent": {"Ge": 69, "Sb": 27}}, {"branches": 6, "range_cm-1": [242, 275], "kinetic_energy_percent": {"Mg": 82, "Sb": 16}}], "zero_point_energy_meV_per_atom": 29.1, "vibrational_free_energy_meV_per_atom": {"50 K": 28, "100 K": 22, "200 K": -1, "298 K": -35, "600 K": -183, "1000 K": -438}, "vibrational_entropy_J_per_K_mol_atoms": {"50 K": 6.5, "100 K": 15.2, "200 K": 28.7, "298 K": 37.8, "600 K": 54.7, "1000 K": 67.3}, "isochoric_heat_capacity_J_per_K_mol_atoms": {"50 K": 9.1, "100 K": 16.3, "200 K": 22.0, "298 K": 23.5, "600 K": 24.6, "1000 K": 24.8}, "isochoric_specific_heat_at_298_K_J_per_g_K": 0.276, "mean_on_site_force_constant_N_per_m": {"Mg": 81, "Ge": 150, "Sb": 126}, "rms_displacement_along_one_axis_at_298_K_Å": {"Mg": 0.142, "Ge": 0.117, "Sb": 0.122}, "rms_displacement_along_one_axis_at_0_K_Å": {"Mg": 0.064, "Ge": 0.045, "Sb": 0.043}, "rms_displacement_by_axis_at_298_K_Å": {"Mg": {"c": 0.149, "perpendicular to c": 0.138}, "Ge": {"c": 0.111, "perpendicular to c": 0.12}, "Sb": {"c": 0.126, "perpendicular to c": 0.119}}}, "ground_state": {"method": "r²SCAN+rVV10", "program": "dft", "energy_above_hull_meV_per_atom": 94, "magnetic_order": "none"}, "notes_on_the_results": {"notes": ["The zone's boundary is listed only where a wave doubles the cell. The softest mode there has 72% of its kinetic energy on Sb and 23% on Ge. Sb moves furthest."]}, "run_times": {"this_property": ["r²SCAN+rVV10 single point (8 atoms, 256 k-points): 21 s on 4 vCPUs (AMD EPYC).", "r²SCAN+rVV10 single point, 31 runs: from 16 s (8 atoms, 256 k-points) to 47 s (16 atoms, 128 k-points) on 16 vCPUs (AMD EPYC), summing to 17 min.", "r²SCAN DFPT permittivity and Born charges with their ground state (8 atoms, 147 k-points, further k-points of its own for the field's response): 42 s on 16 vCPUs (AMD EPYC).", "phonopy, phonon spectrum and thermal properties from given force constants (8 atoms): 2 s on 4 vCPUs (Intel Xeon).", "phonopy, phonon density of states from given force constants (8 atoms): 2 s on 4 vCPUs (Intel Xeon).", "phonopy, phonon dispersion from given force constants (8 atoms): 2 s on 4 vCPUs (Intel Xeon).", "Together these used 4.7 vCPU-hours."]}}